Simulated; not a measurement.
{"formula": "GaCrV3Se8", "space_group": "R3m", "property": "orbital make-up of the electronic states", "method": {"name": "r²SCAN, with Löwdin's projections of the states", "program": "our DFT code", "known_error": "In our tests on 61 crystals, our DFT code and VASP agreed within 0.05 eV on a centre and 1 point on a share nine times in ten, but another choice of orbitals often changes a share by 10 to 60% of itself, and typically moves a centre by 0.1 eV, or by 0.3 for an early metal's d and 0.7 for a metal's p."}, "notes": ["Our DFT code projects the states on free atoms' orbitals, made orthogonal by Löwdin's method, and our own script averages over energy, so counts and shares are approximate.", "A shell's centre is the mean energy of the middle 80% of its filled states, over all its element's atoms, and its marks are the means around their 10% and 90% points. Its count includes its share of the bonds, so a formally empty shell has one too.", "Energies are from the valence-band top, and states are counted down to −17 eV. A shell may have gaps between its marks, so its centre is a mean and needn't be a level. Weight in a distant band can pull a mark far out, and the centre too.", "The shares of the highest filled and the lowest empty state are means over any states that are degenerate with them. Those within 0.3 eV can differ, since a flatter band nearby can outweigh that state.", "The rest of the states lies in shells that aren't named, such as most elements' outer s, or in no orbital, as between the atoms. Most metals' empty p shells aren't projected on, so their neighbours' counts and shares take in part of that weight.", "These states are calculated without spin–orbit coupling, which would split Se 4p.", "The remaining notes are on the crystal's structure and ground state.", "r²SCAN can choose the wrong magnetic order, or give one to a crystal that really has none."], "caution": "The crystal's structure or ground state is in some doubt; see the notes after the results.", "structure": {"cell": {"a": 7.292, "c": 18.063}, "sites": [["Ga", "3a", 0, 0, 0], ["Cr", "3a", 0, 0, 0.3761], ["V", "9b", 0.1896, 0.8104, 0.2012], ["Se", "3a", 0, 0, 0.1347], ["Se", "3a", 0, 0, 0.6253], ["Se", "9b", 0.1641, 0.8359, 0.4531], ["Se", "9b", 0.178, 0.822, 0.9501]], "relaxed_in": "r²SCAN", "starting_structure": "a calculated one from the Alexandria database"}, "values": {"filled_shells": {"Ga 4s": {"electrons_per_atom": 1.1, "centre_eV": -7.75, "lower_mark_eV": -13.8, "upper_mark_eV": -4.0}, "Ga 4p": {"electrons_per_atom": 1.7, "centre_eV": null, "lower_mark_eV": null, "upper_mark_eV": -1.8}, "Cr 3d": {"electrons_per_atom": 4.8, "centre_eV": -2.21, "lower_mark_eV": -4.7, "upper_mark_eV": -0.9}, "V 3d": {"electrons_per_atom": 3.7, "centre_eV": -1.91, "lower_mark_eV": -4.8, "upper_mark_eV": -0.3}, "Se 4p": {"electrons_per_atom": 4.5, "centre_eV": -3.02, "lower_mark_eV": -5.0, "upper_mark_eV": -1.3}}, "shares_within_0.3_eV_of_the_valence_band_top_percent": {"V 3d": 67, "Se 4p": 20, "Cr 3d": 10, "Ga 4p": 1, "the rest": 2}, "shares_within_0.3_eV_of_the_conduction_band_bottom_percent": {"V 3d": 57, "Se 4p": 31, "Cr 3d": 4, "Ga 4s": 1, "Ga 4p": 1, "the rest": 5}, "shares_of_the_highest_filled_state_percent": {"V 3d": 65, "Se 4p": 26, "Cr 3d": 6, "Ga 4p": 1, "the rest": 2}, "shares_of_the_lowest_empty_state_percent": {"V 3d": 37, "Ga 4s": 29, "Se 4p": 14, "Cr 3d": 9, "the rest": 12}, "other_spins_edge_below_the_valence_band_top_eV": 0.33, "other_spins_edge_above_the_conduction_band_bottom_eV": 0.11, "top_and_bottom_have_opposite_spins": true}, "ground_state": {"method": "r²SCAN", "program": "our DFT code", "energy_above_hull_meV_per_atom": 0, "magnetic_order": "ferromagnetic"}, "notes_on_the_results": {"notes": ["Part of Ga 4p lies far down, among the s bands, which pull its lower mark down to −13.4 eV, and can pull its centre too, which comes out at −6.40 eV, so neither is given as a value.", "The remaining notes are on the crystal's structure and ground state.", "Calculated moments can open a gap as narrow as this crystal's in one that is really a metal, as r²SCAN's do in TaSe₂, though a real gap may also be wider."]}, "run_times": {"this_property": ["Our DFT code, r²SCAN single point with density of states (13 atoms, 5×5×5 k-mesh, 10×10×10 k-mesh for the density of states, spin-polarised): 87 s on 16 vCPUs (AMD EPYC)."]}}